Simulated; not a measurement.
{"formula": "La3MgIn2", "space_group": "P4/mmm", "property": "orbital make-up of the electronic states", "method": {"name": "r²SCAN, with Löwdin's projections of the states", "program": "our DFT code", "known_error": "In our tests on 61 crystals, our DFT code and VASP agreed within 0.05 eV on a centre and 1 point on a share nine times in ten, but another choice of orbitals often changes a share by 10 to 60% of itself, and typically moves a centre by 0.1 eV, or by 0.3 for an early metal's d and 0.7 for a metal's p."}, "notes": ["Our DFT code projects the states on free atoms' orbitals, made orthogonal by Löwdin's method, and our own script averages over energy, so counts and shares are approximate.", "A shell's centre is the mean energy of the middle 80% of its filled states, over all its element's atoms, and its marks are the means around their 10% and 90% points. Its count includes its share of the bonds, so a formally empty shell has one too.", "Energies are from the Fermi level, and states are counted down to −12 eV, or −17 for La 5d, In 5s and In 5p. A shell may have gaps between its marks, so its centre is a mean and needn't be a level. Weight in a distant band can pull a mark far out, and the centre too.", "Densities of states are of both spins, and are converged to about 5%, except beside narrow peaks and in dips. Those at the Fermi level are averaged over about 0.1 eV, so beside a steep edge they take in its tail.", "The rest of the states lies in shells that aren't named, such as most elements' outer s, or in no orbital, as between the atoms. Most metals' empty p shells aren't projected on, so their neighbours' counts and shares take in part of that weight.", "The d shell of La is wide enough to take in part of the neighbours' states, so its weight in the filled states and at the Fermi level can be too high.", "The f shell of La is empty in the free atom, so its count is mixed in from other states, and its weight in the filled states and at the Fermi level depends much on the projection.", "These states are calculated without spin–orbit coupling, which would split In 5p."], "caution": "The crystal's structure or ground state is in some doubt; see the notes after the results.", "values": {"filled_shells": {"La 5d": {"electrons_per_atom": 2.3, "centre_eV": -1.39, "lower_mark_eV": -4.4, "upper_mark_eV": -0.2}, "La 4f": {"electrons_per_atom": 0.1, "centre_eV": -0.77, "lower_mark_eV": -2.6, "upper_mark_eV": -0.1}, "In 5s": {"electrons_per_atom": 1.2, "centre_eV": -5.29, "lower_mark_eV": -6.1, "upper_mark_eV": -3.5}, "In 5p": {"electrons_per_atom": 2.0, "centre_eV": -1.36, "lower_mark_eV": -3.3, "upper_mark_eV": -0.3}}, "states_at_the_fermi_level_per_eV_per_atom": 0.74, "mean_states_per_eV_per_atom_in_ranges_from_the_fermi_level": {"−1.5 to 0 eV": 0.85, "−0.3 to 0 eV": 1.04, "0 to 0.3 eV": 0.62, "0 to 1.5 eV": 1.15}, "shares_at_the_fermi_level_percent": {"La 5d": 63, "In 5p": 19, "La 4f": 6, "In 5s": 2, "the rest": 10}, "states_at_the_fermi_level_per_eV_per_atom_of_its_element": {"La 5d": 0.93, "La 4f": 0.094, "In 5s": 0.037, "In 5p": 0.42}}, "structure": {"cell": {"a": 3.936, "c": 12.13}, "sites": [["La", "1a", 0, 0, 0], ["La", "2g", 0, 0, 0.3312], ["Mg", "1d", 0.5, 0.5, 0.5], ["In", "2h", 0.5, 0.5, 0.1712]], "relaxed_in": "r²SCAN", "starting_structure": "a calculated one from the Alexandria database"}, "ground_state": {"method": "r²SCAN", "program": "our DFT code", "energy_above_hull_meV_per_atom": 51, "magnetic_order": "ferromagnetic", "kind_of_order_is_decided_in_this_method": false}, "notes_on_the_results": {"notes": ["Within 1.5 eV of the Fermi level the density of states, per eV and atom and averaged over about 0.1 eV, is highest (1.91) at +0.95 eV. Within 1.5 eV of the Fermi level it is lowest (0.34) at +0.35 eV.", "The remaining notes are on the crystal's structure and ground state.", "Another structure of this formula, one from Alexandria in space group P-3m1, lies 23 meV per atom below the crystal.", "The magnetic order is undecided, since the lowest states are too close to rank with confidence. DFT often gives a metal weak moments that the real one lacks, so this one's may not be real."]}, "run_times": {"this_property": ["Our DFT code, r²SCAN single point with density of states (6 atoms, 243 k-points, 1,734-point k-mesh for the density of states, spin-polarised): 21 s on 16 vCPUs (AMD EPYC)."]}}